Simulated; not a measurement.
{"molecule": "Ta(SH)", "what": "The cross section and rate for the ionisation of (sulfanyl)tantalum by electrons, with its polarisability, in the gas", "formula": "HSTa", "ligands": {"SH": "sulfanyl"}, "about": "Each species is calculated as one molecule in vacuum, in its lowest form found. Molecules are chosen to fill series, and some have never been made.", "series": ["The ions of M(SH), in the gas", "The ions of TaX, in the gas", "The ions of Ta(SH)ₙ, in the gas"], "method": {"structure": "The lowest form found of the neutral, a triplet, from starts that the learned potential OrbMol-v2 proposed. It was relaxed in ωB97X-D3(BJ), in PySCF.", "cross_section": "The binary-encounter-Bethe (BEB) model of Kim and Rudd (Phys. Rev. A 50, 3954), a formula with no fitted constant, on the binding and kinetic energies of Hartree–Fock orbitals from PySCF 2.15.1. Those are in def2-TZVP. The level with the largest share (93%) of the orbital that ωB97X-D3(BJ)'s ion lacks is moved to ωB97M-V's vertical ionisation energy, as is any that lies above that, and the others keep Hartree–Fock's energies, which are often too deep. The rates depend strongly on those levels, so they're rougher than the peak. It's the total over all the ions that a collision gives, but leaves out excitation followed by autoionisation. Orbitals of like energies are listed together. Atoms beyond Ne have that basis uncontracted, and SBKJC core potentials, after Huo and Kim (Chem. Phys. Lett. 319, 576). Ionisation from those cores is left out.", "on_G₀W₀'s_levels": "The same sum, on ωB97X-D3(BJ)'s orbitals in that basis, with their binding energies from PySCF's G₀W₀ (density-fitted, by analytic continuation), and with no level moved. Each estimates a band of the photoelectron spectrum, without spin–orbit coupling, though beyond about 20 eV a real band often breaks up into satellites. Levels that DFT puts deeper than 40 eV only keep DFT's energies, and are marked so. A level's make-up is Löwdin's, in the free atoms' orbitals. Each spin has levels of its own, which only roughly stand for the ion's multiplets.", "dipole_and_polarisability": "ωB97M-V without its VV10 term, in PySCF, with all electrons in x2c-TZVPPall and diffuse functions. The polarisability is the electronic part alone, from the dipole in small static fields."}, "checks_against_measurements": ["On 1 measured peak cross section of a transition metal's compound, BEB on Hartree–Fock's levels is off by 0.30 Å² (2.0%), but that is too few to judge. BEB on G₀W₀'s levels is off by 9.7%.", "The rates, and the cross sections away from the peak, aren't checked.", "On 23 measured first photoelectron bands of transition metals' compounds (mostly closed shells), G₀W₀ is off by a mean of 0.25 eV (2.6%) and at most 0.7 eV, which passes the limit of 5% that was set beforehand. Their deeper levels aren't checked.", "On 16 measured polarisabilities (of hydrides, halides, three metallocenes and OsO4), ωB97M-V is off by a mean of 0.31 Å³ (3.6%), which passes the limit of 6% that was set beforehand, as do its trends. It had no case like this one, so this counts as unchecked."], "doubts": ["Some of these results are doubtful; see the notes after them."], "vertical_ionisation_energy_eV": {"ωB97M-V": 7.28, "PBE0-D3(BJ)": 7.05, "r²SCAN-D4": 7.08, "B2GP-PLYP-D3(BJ)": 7.12, "CCSD(T)": 7.24}, "Hartree–Fock_orbitals_[binding_eV,kinetic_eV,electrons]": [[6.5, 12.5, 1, "moved to the ionisation energy"], [8.1, 19.6, 1], [9.1, 38.8, 1], [9.5, 37.6, 1], [10.6, 17.6, 1], [10.6, 20.2, 1], [11.8, 21.4, 2], [14.7, 19.2, 1], [15.1, 19.7, 1], [25.6, 13.0, 2], [46.8, 47.7, 1], [48.1, 46.8, 2], [50.8, 46.0, 3], [87.1, 36.2, 1], [89.1, 35.5, 1]], "BEB_cross_section_Å²": {"8 eV": 0.17, "10 eV": 1.02, "12 eV": 2.21, "15 eV": 4.1, "20 eV": 6.57, "30 eV": 9.07, "50 eV": 10.3, "70 eV": 10.1, "100 eV": 9.33, "200 eV": 6.92, "500 eV": 3.88, "1000 eV": 2.31}, "its_peak": {"eV": 54, "Å²": 10.3}, "BEB_rate_coefficient_for_Maxwellian_electrons_m³_per_s": {"kT = 2 eV": {"value": 1.2e-15, "with_the_methods'_highest_and_lowest_ionisation_energies": [1.2e-15, 1.3e-15]}, "kT = 3 eV": {"value": 6.3e-15, "with_the_methods'_highest_and_lowest_ionisation_energies": [6.3e-15, 6.6e-15]}, "kT = 5 eV": {"value": 2.8e-14, "with_the_methods'_highest_and_lowest_ionisation_energies": [2.8e-14, 2.9e-14]}, "kT = 10 eV": {"value": 1e-13, "with_the_methods'_highest_and_lowest_ionisation_energies": [1e-13, 1.1e-13]}}, "on_G₀W₀'s_levels": {"G₀W₀_levels_[binding_eV,kinetic_eV,electrons,make-up]": [[6.9, 16.1, 1, "74% Ta 6s, 21% Ta 5d"], [7.6, 28.8, 1, "58% Ta 5d, 35% Ta 6s"], [7.6, 38.8, 1, "97% Ta 5d"], [7.7, 27.5, 1, "56% Ta 5d, 37% Ta 6s"], [10.2, 18.4, 2, "86% S 3p"], [11.3, 21.6, 2, "78% S 3p"], [14.1, 19.4, 2, "56% S 3p, 25% H 1s"], [22.0, 13.0, 2, "72% S 3s"], [44.2, 46.9, 3, "99% Ta 5p", "DFT's"], [45.5, 46.4, 3, "99% Ta 5p", "DFT's"], [79.3, 36.5, 2, "99% Ta 5s", "DFT's"]], "BEB_cross_section_Å²": {"8 eV": 0.424, "10 eV": 1.68, "12 eV": 3.15, "15 eV": 5.26, "20 eV": 7.9, "30 eV": 10.6, "50 eV": 11.8, "70 eV": 11.6, "100 eV": 10.6, "200 eV": 7.78, "500 eV": 4.33, "1000 eV": 2.57}, "its_peak": {"eV": 52, "Å²": 11.8}, "BEB_rate_coefficient_for_Maxwellian_electrons_m³_per_s": {"kT = 2 eV": 1.8e-15, "kT = 3 eV": 8.7e-15, "kT = 5 eV": 3.6e-14, "kT = 10 eV": 1.3e-13}, "agreement": "Its first level, at 6.87 eV, is 3% below ωB97M-V's vertical ionisation energy without its spin–orbit shift. Its peak is 15% above that on Hartree–Fock's levels, and its rate at kT = 3 eV is 39% above theirs."}, "in_ωB97M-V": {"dipole_moment_D": 1.71, "mean_polarisability_Å³": 14.5}, "atoms_in_ωB97X-D3(BJ)_Å": "Ta 0.000 0.000 0.000; S -1.224 1.291 -1.456; H -0.212 1.950 -2.059", "notes_on_the_results": {"doubts": ["The methods disagree on the spin of Ta(SH): the quintet is lower in PBE0-D3(BJ), by up to 0.05 eV. The relaxed Ta(SH) is taken as the triplet in every method.", "In the reference determinant of B2GP-PLYP-D3(BJ), Ta(SH) is a mixture of spins (⟨S²⟩ is 2.32, against 2.00 for a pure triplet), which makes B2GP-PLYP-D3(BJ) less sure."]}, "run_times": ["ωB97X-D3(BJ) relaxations of a neutral species, with its vibrations, and its single points in four functionals and with spin–orbit coupling, and its ions at that structure, its Hartree–Fock orbitals and its dipole in small fields, in PySCF (3 atoms): 800 s on 4 vCPUs (Intel Xeon).", "ωB97X-D3(BJ) single points of a neutral and its cation, with the neutral's Hartree–Fock orbitals and G0W0 levels, in PySCF (3 atoms): 19 s on 4 vCPUs (AMD EPYC)."]}